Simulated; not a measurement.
{"film": "amorphous Ta₃N₅", "guest": "Ru", "method": "Plane-wave PAW DFT in our DFT code, at Γ, in fixed periodic cells with one added atom of the guest. Many starts were proposed by a learned potential, and r²SCAN found every structure here, with a cutoff of 330 eV, coarse grids and a held total spin. Energies are single points at those structures, with a free spin and the program's search for lower electronic states, in r²SCAN, r²SCAN+rVV10 and PBEsol at 570 eV, and in HSE06 and DD-PBE0 at 510 eV. (The cutoffs are smooth, and the program's warnings quote their upper ends, 10% higher.) Another method may prefer another site, spin or path than r²SCAN's. DD-PBE0 is PBE0 with 1/ε∞ of exact exchange, here 0.11. A full shell with a wide gap was tested for a magnetic state only in r²SCAN. There is no spin–orbit coupling, and no thermal or zero-point term. A cell's highest filled and lowest empty Kohn–Sham levels are given where they lie at the guest, shifted for its images, which can put them outside the gap.", "cells": "The film is modelled by 5 periodic cells, with no surface, which were chosen from 8 for a low energy and a wide gap. They were quenched from the melt, with springs to keep hot anions from pairing: 3 by the learned potential NEP89, under 1 GPa, at a median of about 40 K/ps and 2 by the learned potential PET-MAD-S 1.6 at a median of about 300 K/ps. The learned potential PET-MAD-S 1.6 then annealed each briefly and kept whichever of 230 or more local disturbances lowered it, and r²SCAN+rVV10 relaxed it to zero stress. This record uses 2 of them.", "check_against_measurements": "We found no measured energy of solution or charge level to check these against. Ten ions' bonds in silica, two silicate glasses and As₂Se₃ were a mean of 3.7% from those in X-ray absorption, and mostly too long, which missed our mark of 3%. The measured ions have compensating charges nearby, which these lack, and six are in a glass of another composition.", "known_errors": "Cells scatter by a median 0.14 eV, and in 10 trials another seed's first search moved the stablest energy by a mean of 0.15 eV (each about 6% of a typical one), and at worst by 0.65 eV. In cells four times as large, 9 energies at charge +1 moved by a mean of 0.02 eV (about 1%), 16 at +2 by 0.10 eV (2%), and 10 at higher charges by 0.25 eV (5%), and at worst by 0.53 eV. About a tenth of charged sites have a potential that is centred away from the guest, and can be further off. VASP's r²SCAN, at the same structures, differed from 21 energies of solution by a mean of 0.04 eV (1.5%). A search twice as hard found a site over 0.1 eV lower for 16 of 81 charges, and ended that much higher for 3. Real films have rarer and deeper sites, and other defects, than a few small cells do, and their density may differ.", "film_alone": {"atoms_in_a_cell": {"N": 70, "Ta": 42}, "density_g_per_cm3": 10.28, "r²SCAN_permittivity_at_Γ_as_a_median_of_three_cells": {"static": 42.15, "optical": 8.98}, "gap_at_Γ_eV": {"r²SCAN": 1.71, "r²SCAN+rVV10": 1.7, "PBEsol": 1.41, "HSE06": 2.33, "DD-PBE0": 2.14}}, "definitions": "An energy of solution is that of moving one atom from its own crystal (hcp Ru, relaxed in each semilocal method on a dense mesh), or from the vacuum, to the lowest site found in a cell. Any electrons go to or from the middle of that method's gap. A real contact sets another Fermi level, and each eV higher adds the charge × 1 eV, so a negative energy needn't mean that the metal dissolves. A charge is the whole cell's, and needn't be the guest's oxidation state. Its images are corrected by Kumagai and Oba's scheme. Charges from −1 to +4 were tried. A learned potential relaxed over 100 starts in a cell, in its voids and its bonds, and at each charge r²SCAN relaxed the lowest few and some others. The guest replaces no atom, so a slow reaction with the film could end lower. A charge has values only if r²SCAN leaves no loose electron, hole or spin in the film in at least half of the cells, though the film's own bonds may take up or give a pair of electrons. A level under 0 or over the gap lies in a band. Two of the film's atoms count as bonded up to 0.33 Å over their covalent radii's sum, unless both are Si, Ge, B or P and they share two or more N, O or C neighbours. A bond is listed as broken or made only if their distance also changes by over 0.5 Å, and a metal's contacts with metals, Si or Ge aren't listed.", "references'_moments_μB": {"the_free_atom": 4.0}, "methods_agree_on": {"the_stablest_charge": true, "the_sign_from_its_crystal": true, "the_sign_from_the_free_atom": true}, "charges_with_no_value": {"−1": "In r²SCAN an electron lies in the film, away from the guest, in most or all of the cells."}, "doubts": ["Some of these results are doubtful; see the notes after them."], "notes_on_the_results": {"doubts": ["At charge 0 in cell 2, in r²SCAN, r²SCAN+rVV10, PBEsol, HSE06 and DD-PBE0, an electron lies in the film, away from the guest.", "At charge 0 in cell 2, the film ends 0.48 eV lower in r²SCAN once the guest is taken out again, and that gain isn't counted.", "At charge +1 in cell 2, in r²SCAN, r²SCAN+rVV10, PBEsol, HSE06 and DD-PBE0, an electron lies in the film, away from the guest.", "At charge +1 in cell 2, the film ends 0.48 eV lower in r²SCAN once the guest is taken out again, and that gain isn't counted.", "At charge +2 in cell 2, the film ends 0.48 eV lower in r²SCAN once the guest is taken out again, and that gain isn't counted.", "At charge +3 in cell 2, the film ends 0.48 eV lower in r²SCAN once the guest is taken out again, and that gain isn't counted.", "At charge +4 in cell 2, the film ends 0.48 eV lower in r²SCAN once the guest is taken out again, and that gain isn't counted."]}, "run_times": ["the guest's starting places, by geometry alone, 2 runs: 8 to 9 s each on 4 vCPUs (AMD EPYC).", "relaxations with a learned potential, and not DFT, 24 runs (113 atoms): 4 to 38 s each on one shared H100.", "relaxations at each charge, in r²SCAN at the searches' cutoff, in our DFT code, 2 runs (113 atoms): 6,147 to 6,786 s each on 16 vCPUs (Intel Xeon).", "single points in r²SCAN, then r²SCAN+rVV10, then PBEsol, with the search for lower states, in our DFT code, 12 runs (112 to 113 atoms): 168 to 1,740 s each on 8 vCPUs (AMD EPYC, Intel Xeon).", "single points in HSE06, then DD-PBE0, with the search for lower states, in our DFT code, 2 runs (112 atoms): 21 to 22 s each on one H200.", "relaxations of the film with the guest taken out, in r²SCAN at the searches' cutoff, in our DFT code, 2 runs (112 atoms): 376 to 598 s each on 4 vCPUs (AMD EPYC, Intel Xeon).", "single points in HSE06, then DD-PBE0, with the search for lower states, in our DFT code (113 atoms): 4,511 s on 16 vCPUs (Intel Xeon).", "single points in HSE06, then DD-PBE0, with the search for lower states, in our DFT code, 9 runs (113 atoms): 34 to 70 s each on one H100.", "relaxations at each charge, in r²SCAN at the searches' cutoff, in our DFT code (113 atoms): 2,473 s on 4 vCPUs (Intel Xeon).", "single points in r²SCAN, with the search for lower states, in our DFT code (112 atoms): 715 s on 8 vCPUs (AMD EPYC).", "the free atom in r²SCAN, in our DFT code (1 atoms): 29 s on 8 vCPUs (AMD EPYC).", "the free atom in r²SCAN+rVV10, in our DFT code (1 atoms): 34 s on 8 vCPUs (AMD EPYC).", "the free atom in PBEsol, in our DFT code (1 atoms): 9 s on 8 vCPUs (AMD EPYC).", "the free atom in HSE06, in our DFT code (1 atoms): 70 s on 8 vCPUs (AMD EPYC).", "the free atom in DD-PBE0, in our DFT code (1 atoms): 87 s on 8 vCPUs (AMD EPYC).", "the guest's own crystal, relaxed in r²SCAN, in our DFT code (2 atoms): 16 s on 8 vCPUs (AMD EPYC).", "the guest's own crystal, relaxed in r²SCAN+rVV10, in our DFT code (2 atoms): 17 s on 8 vCPUs (AMD EPYC).", "the guest's own crystal, relaxed in PBEsol, in our DFT code (2 atoms): 9 s on 8 vCPUs (AMD EPYC)."]}